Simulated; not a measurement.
{"formula": "MgBeSn2P4", "space_group": "I-4", "property": "point defect", "of": {"defect": "interstitial H"}, "method": {"name": "r²SCAN supercell at one k-point, searched from several starting structures in PBEsol, corrected for its size, and set against HSE06's band edges", "program": "VASP 6.6.1, with our DFT code for the band edges and the permittivity, and pydefect 0.10.1 for the correction", "known_error": "This sort of defect wasn't checked systematically, but donors' levels deeper than 0.1 eV were 0.4 eV from measured ones on average, and anion vacancies' 0.6 eV; formation energies were 0.5 eV off for Schottky and Frenkel pairs, nearly all in halides, and a like calculation of neutral oxygen vacancies was 0.8 eV off."}, "notes": ["Charges from +1 to −1 were calculated, in a supercell of 48 atoms whose images lie 10.5 Å apart. There, at one mean-value k-point, away from Γ, VASP relaxed ten defect structures with PBEsol, and then, with r²SCAN, the best at each charge that the defect held. A relaxation stops, often at its first step in the second functional, once it is predicted to gain under 4 meV more in the first or 8 meV in the second, and that gain is counted. One that runs out of steps may have up to 50 meV left. The size correction (after Kumagai and Oba) uses a static permittivity of 11.4 to 11.7 by axis.", "H₂ is taken as no richer than at 1000 K and 1 bar, and all else is at 0 K.", "Only its likeliest places were calculated, so a lower one may have been missed. Only the nearest neighbours are listed, so longer bonds may be left out.", "The remaining notes are on the crystal's structure and ground state.", "The gap in r²SCAN is typically 20 to 30% too narrow, by our tests."], "structure": {"cell": {"a": 5.613, "c": 11.34}, "sites": [["Mg", "2a", 0, 0, 0], ["Be", "2c", 0, 0.5, 0.25], ["Sn", "2b", 0, 0, 0.5], ["Sn", "2d", 0, 0.5, 0.75], ["P", "8g", 0.2251, 0.2739, 0.1346]], "relaxed_in": "r²SCAN", "starting_structure": "a calculated one from the Open Quantum Materials Database"}, "values": {"host_band_gap_eV": 1.88, "stable_charges": [1, -1], "transition_levels": [{"charges": "+1/-1", "above_valence_band_eV": 1.25, "below_conduction_band_eV": 0.63}], "formation_energy_with_fermi_level_at_valence_band_top_eV": {"+1": 0.55, "0": 2.07, "-1": 3.04}, "formation_energy_with_fermi_level_in_mid_gap_eV": 1.49, "growth_for_these_energies": {"favours_the_defect": "most", "chemical_potentials_from_elements_at_0_K_eV": {"H": -0.71}, "in_equilibrium_with": ["H₂ gas at 1000 K and 1 bar"]}, "capture_of_a_carrier": {"charge_before": -1, "captures": "hole", "zero_phonon_line_eV": 0.97, "relaxation_energy_eV": 0.34, "mean_phonon_energy_meV": 31, "huang_rhys_factor": 10.9, "classical_barrier_to_nonradiative_capture_eV": 0.3, "emission_peak_if_radiative_eV": 0.63, "emission_width_at_300_K_eV": 0.33}}, "ground_state": {"method": "r²SCAN", "program": "our DFT code", "energy_above_hull_meV_per_atom": 30, "magnetic_order": "none"}, "notes_on_the_results": {"notes": ["Aligned by the mean electrostatic potential, HSE06's valence-band top lies 0.28 eV below r²SCAN's, and its conduction-band bottom 0.14 eV above r²SCAN's, whose gap is 1.46 eV with the supercell's settings. These values leave out spin–orbit coupling, which narrows the ground state's gap by 0.02 eV. Unless it is said below, a deep level stays put while those edges move, so its depth changes by that edge's shift.", "The level (+1/−1) takes more than one electron at once (negative U), and there the charge 0 lies 0.28 eV higher.", "At a charge of +1, it has 1 P at 1.43 Å. At a charge of −1, it has 1 P at 1.42 Å, and one P atom has moved 0.8 Å towards it.", "At a charge of −1 the defect can capture a hole from the valence-band top, which frees 0.97 eV. The atoms then move, by 3.8 amu^½ Å in mass-weighted distance, and give 0.34 eV to phonons, so the emission peaks at 0.63 eV. Of that relaxation, 0.02 eV is the correction for the cell's size, mostly for the ions' polarisation beyond it. The motion and its forces are only those within the cell. By the forces that set off that motion, the phonons' mean energy is 31 meV, and so the Huang–Rhys factor is 11. That makes the band 0.24 eV wide at half its height in the cold, and 0.33 eV at 300 K. The two states' parabolas cross 0.30 eV up, which is the classical barrier to capture without light. Any error in HSE06's gap passes into these energies. This capture is at the level (0/−1), 0.97 eV above the valence-band top and 0.90 eV below the conduction-band bottom. That isn't among the levels above, since the state at a charge of 0 misses being stable by 0.28 eV where it comes nearest. In that state, with one unpaired electron and 38% of the atoms' spin on one Sn, it has 1 P at 1.43 Å. Stiff modes rule the phonons' mean energy, so the Huang–Rhys factor is a lower bound. In our tests in GaN, this method's emission peaks were 0.15 to 0.9 eV too low.", "H is bonded at −1 as it is at +1, so it isn't a hydride there, and the two electrons are on the host."]}, "run_times": {"this_property": ["Our DFT code, r²SCAN single point (8 atoms, 4×4×4 k-mesh): 4 s on 4 vCPUs (AMD EPYC).", "Our DFT code, HSE06 single point with band energies (8 atoms, 75 k-points, bands at 3 k-points): 85 s on 16 vCPUs (Intel Xeon).", "Our DFT code, r²SCAN single point with band energies (8 atoms, 5×5×5 k-mesh, bands at 4 k-points): 6 s on 4 vCPUs (Intel Xeon 6975P-C).", "Our DFT code, r²SCAN DFPT Γ-point phonons, permittivity and Born charges with their ground state (8 atoms, 75 k-points, further k-points of its own for the field's response): 62 s on 4 vCPUs (Intel Xeon Platinum 8488C).", "pydefect, finite-size charge corrections, 11 runs: 2 to 3 s each on 4 vCPUs, summing to 25 s.", "Its runs, timed or not, include those on the perfect crystal, and any on an element, but not those behind its hull of competing phases."]}}